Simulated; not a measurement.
{"formula": "LaZn11Ge", "space_group": "C2/m", "property": "optical response and colour of a metal", "method": {"name": "r²SCAN", "program": "dft", "known_error": "In our tests on 21 metals, its reflectance near 633 nm missed the measured one by 4 percentage points in the median, but by 19 to 28 in copper, TiN and AuAl₂, and in an earlier test by 38 in VN."}, "notes": ["The spectrum is that of independent particles, without local fields or spin–orbit coupling. The free electrons' damping isn't calculated, but taken as 0.1 eV. The transitions between bands are smeared by 0.1 eV, and their lifetimes, which would smooth peaks and dips, are left out.", "A reflectance is a flat surface's at normal incidence, and the colour is that of its mirror reflection in daylight. They and ε are means over polarisations. The film is free-standing and has that mean ε, and the sunlight is AM1.5G. The sphere is far smaller than the wavelength, and a value for a range is a mean over photon energy.", "r²SCAN misplaces the f levels of La, so the transitions from or to them are unreliable.", "The lowest plasmon is taken as the first energy at which ε₁ rises through zero with an ε₂ under 2, or under 5 if that zero is sharp. The strongest peak of energy loss can lie far higher. Over 8 eV ε₁ often grazes zero, so the plasmon can be many eV wide, and another zero could have counted. Its energy hasn't been tested against measurement."], "values": {"unscreened_plasma_energy_of_free_electrons_eV": 5.36, "least_unscreened_plasma_energy_over_polarisations_eV": 4.78, "polarisation_of_plasmon_and_onset": "in the direction in which the crystal conducts best", "lowest_plasmon_eV": 12.57, "interband_onset_eV": null, "reflectance_percent": {"450 nm": 72, "550 nm": 74, "633 nm": 73, "650 nm": 73}, "permittivity_at_633_nm": {"ε1": -20, "ε2": 39}, "interband_ε2": {"0.5 eV": 82, "0.75 eV": 61, "1 eV": 57, "1.25 eV": 55, "1.5 eV": 49, "2 eV": 37, "3 eV": 14, "5 eV": 5.0}, "plasmonic_quality_−ε1/ε2_at_633_nm": 0.51, "colour_CIELAB": {"L*": 89, "a*": -1, "b*": 2, "C*": 2}, "sunlight_absorbed_by_an_opaque_piece_percent": 27, "daylight_through_a_10_nm_film_percent": 12, "width_of_hyperbolic_range_eV": 0.0, "absorption_of_a_small_sphere_in_water_um2_per_um3": {"400 to 700 nm": 8.8, "700 to 1350 nm": 2.6}, "mean_interband_ε2_from_800_to_2500_nm": 58}, "structure": {"cell": {"a": 5.346, "b": 12.625, "c": 6.743, "beta": 112.61}, "sites": [["La", "2a", 0, 0, 0], ["Zn", "2d", 0, 0.5, 0.5], ["Zn", "4e", 0.25, 0.25, 0], ["Zn", "8j", 0.1031, 0.3872, 0.2196], ["Zn", "8j", 0.2085, 0.1819, 0.3565], ["Ge", "2c", 0, 0, 0.5]], "relaxed_in": "r²SCAN", "starting_structure": "a calculated one from the Alexandria database"}, "ground_state": {"method": "r²SCAN", "program": "dft", "energy_above_hull_meV_per_atom": 96, "magnetic_order": "none"}, "notes_on_the_results": {"notes": ["The free electrons' plasma energy is 5.36 eV (6.3 at 6° from a, 4.8 nearly perpendicular to the ab plane and 4.8 along b). The plasmon is given for light polarised in the direction in which the crystal conducts best. With the transitions between bands, the lowest plasmon lies at 12.57 eV, where that polarisation's ε₁ rises through zero and ε₂, with the free electrons' part, is 0.66.", "For light polarised in the direction in which the crystal conducts best, the ε₂ of the transitions between bands is already over 1 at 0.3 eV, the lowest energy that is looked at, so no onset is given. A clear window, in which it stays under 1 just above the plasmon, is looked for only where the plasmon lies under 5 eV.", "At 633 nm, depending on the polarisation, the reflectance runs from 71 to 77%, a contrast of 6 points.", "The absorption of a small sphere of it in water has no strong, clear peak between 0.5 and 5 eV, but rises to 70 μm² per μm³ by 5 eV. The sphere's plasmon needs ε₁ near −3.5 and a small ε₂.", "From 0.88 eV to 1.65 eV, ε₁ is negative for one polarisation and positive for another. But to count as hyperbolic it has to be larger in size than ε₂ in both, and no such range is 0.05 eV wide. Within that stretch it comes nearest at 1.20 eV, where ε is −28 + 61i perpendicular to the bc plane and 7.8 + 45i along c."]}, "run_times": {"this_property": ["r²SCAN single point with independent-particle optics (13 atoms, 375 k-points, 155 bands, k·p interpolation between the k-points): 71 s on 16 vCPUs (AMD EPYC)."]}}